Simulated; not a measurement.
{"formula": "In4As3P", "space_group": "Pmm2", "property": "barrier to an ion's migration", "of": {"ion": "P", "charge": -3, "mechanism": "vacancy", "path": "the easiest"}, "method": {"name": "r²SCAN+rVV10 in a supercell, on paths from nudged elastic bands in the learned potential PET-MAD", "program": "The DFT code, with UPET 0.3.1 and ASE 3.30 for the paths", "known_error": "Ions with a charge of over 2, whose supercells err more, weren't tested against measurements, but plain r²SCAN missed 15 measured barriers of other vacancies by 0.12 eV on average."}, "caution": "The crystal's structure or ground state is in some doubt; see the notes after the results.", "values": {"barrier_eV": null}, "structure": {"cell": {"a": 4.264, "b": 8.531, "c": 6.032}, "sites": [["In", "1a", 0, 0, 0], ["In", "1b", 0, 0.5, 0.0151], ["In", "2h", 0.5, 0.2559, 0.4998], ["As", "1c", 0.5, 0, 0.2544], ["As", "2g", 0, 0.2536, 0.7538], ["P", "1d", 0.5, 0.5, 0.2532]], "relaxed_in": "r²SCAN+rVV10", "starting_structure": "a calculated one from the Materials Project"}, "ground_state": {"method": "r²SCAN+rVV10", "program": "dft", "energy_above_hull_meV_per_atom": 2, "magnetic_order": "none"}, "notes_on_the_results": {"notes": ["No barrier is given, since with the charge of P as a simple ion, the vacancy's supercell has no gap left, so either that isn't its charge or the supercell is too small.", "The search ran in the learned potential PET-MAD, in a supercell of 48 atoms that repeats every 10.4 Å, with the crystal's lattice held. The vacancy is made by removing P³⁻, against a uniform background charge. A real vacancy may take a lower charge than that.", "Energies are counted from the vacancy's lowest form, and the potential's values, in the same supercell, are in brackets. Those values and all of the potential's other figures below come from structures that the potential relaxed and DFT didn't. The hop calculated in r²SCAN+rVV10 is one of 4.26 Å along a, with its saddle at 1.50 eV (2.29).", "The potential's own energies, on structures that it relaxed and DFT didn't, give 2.29 eV in this supercell. Taken as they stand, DFT's give a path along a at 1.50 eV. That figure fails a check, so it may be far off, and doesn't count as a value.", "In the supercell the potential has 2.29 eV for the saddle that limits its own easiest path, and on the same structures, with no atom moved, a second potential, PET-OMat, has 1.77 eV.", "The remaining notes are on the crystal's structure and ground state.", "In r²SCAN+rVV10, a gap as narrow as this crystal's is often half the real one, or less."]}, "run_times": {"this_property": ["The learned potential PET-MAD, relaxations and nudged elastic bands for a vacancy's hops, then single points of the smaller cell in PET-OMat (47 atoms, at least 2 paths, minima and saddles relaxed again with 287 atoms): 9.3 min on 16 vCPUs (Intel Xeon).", "The learned potential PET-MAD, finite-difference Hessian to precondition DFT's steps, 2 runs (47 atoms): 31 to 34 s each on 4 vCPUs (AMD EPYC).", "r²SCAN+rVV10 single point, 10 runs (47 atoms, 4 k-points, charged cell): 26 to 41 s each on 4 vCPUs (AMD EPYC), summing to 5.7 min.", "r²SCAN+rVV10 single point, 2 runs (47 atoms, 4 k-points, charged cell): 13 to 15 s each on 16 vCPUs (AMD EPYC).", "Together these used 3.1 vCPU-hours."]}}